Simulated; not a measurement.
{"formula": "La2PtAu3Ge4", "space_group": "P-4m2", "property": "Bader charges", "method": {"name": "r²SCAN, with Bader's analysis of the density", "program": "our DFT code", "known_error": "In our tests on over 100 crystals, our DFT code's and VASP's mean charges of an element differed by 0.01 e in the median, and by about 0.3 e at most, in perchlorates, where our DFT code's match a calculation with all the electrons."}, "notes": ["Sites are numbered by element in the order of the structure's list, and are given only where an element's atoms differ by 0.05 e or more.", "A Bader charge is not an oxidation state: in a salt it's usually smaller, and in an alloy it also counts how the atoms share the space.", "Our own script averages the atoms' charges, and gives any maximum of the density on a bond between two like atoms of a non-metal or metalloid to those atoms.", "Electrons between the atoms, as in an electride, count as an atom's unless the density has a maximum there.", "The values leave out spin–orbit coupling."], "structure": {"cell": {"a": 4.465, "c": 10.381}, "sites": [["La", "2g", 0, 0.5, 0.2431], ["Pt", "1a", 0, 0, 0], ["Au", "1b", 0.5, 0.5, 0], ["Au", "2g", 0, 0.5, 0.6305], ["Ge", "1c", 0.5, 0.5, 0.5], ["Ge", "1d", 0, 0, 0.5], ["Ge", "2g", 0, 0.5, 0.8739]], "relaxed_in": "r²SCAN", "starting_structure": "a calculated one from the Alexandria database"}, "values": {"mean_charges_e": {"La": 1.66, "Pt": -0.99, "Au": -0.94, "Ge": 0.13}, "charges_of_unlike_sites_e": {"Au1": -0.76, "Au2": -1.04}, "mean_basin_volumes_Å3": {"La": 22.1, "Pt": 22.9, "Au": 23.5, "Ge": 17.3}}, "ground_state": {"method": "r²SCAN", "program": "our DFT code", "energy_above_hull_meV_per_atom": 59, "magnetic_order": "none"}, "run_times": {"this_property": ["Our DFT code, r²SCAN single point with Bader charges (10 atoms, 432 k-points): 43 s on 4 vCPUs (AMD EPYC)."]}}